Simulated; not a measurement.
{"formula": "SrY2In3", "space_group": "P4/mmm", "property": "plasma frequency and Fermi velocity", "method": {"name": "r²SCAN", "program": "The DFT code and BoltzTraP2 26.3.1", "known_error": "In our tests on 28 metals, its plasma frequencies missed the measured ones by 13% in the median and were mostly too high, most of all in the magnets Fe and FeSn, at 1.7 and 2.6 times the measured."}, "notes": ["BoltzTraP2 interpolated the bands from 300 irreducible k-points. The sums over the Fermi surface are at 300 K, without spin–orbit coupling. The plasma frequency is Drude's, unscreened. All electrons are taken to have one mean free path λ, which isn't calculated. Correlations that make electrons heavier are left out."], "values": {"plasma_frequency_eV": 3.56, "rms_fermi_velocity_1e5_m_per_s": 4.73, "resistivity_times_mean_free_path_1e-16_ohm_m2": 21.2, "lowest_plasma_frequency_eV": 2.21, "highest_plasma_frequency_eV": 4.07, "resistivity_times_mean_free_path_along_best_axis_1e-16_ohm_m2": 16.6, "resistivity_times_mean_free_path_along_worst_axis_1e-16_ohm_m2": 48.4}, "structure": {"cell": {"a": 3.861, "c": 11.509}, "sites": [["Sr", "1a", 0, 0, 0], ["Y", "2g", 0, 0, 0.3419], ["In", "1d", 0.5, 0.5, 0.5], ["In", "2h", 0.5, 0.5, 0.1909]], "relaxed_in": "r²SCAN", "starting_structure": "a calculated one from the Alexandria database"}, "ground_state": {"method": "r²SCAN", "program": "dft", "energy_above_hull_meV_per_atom": 20, "magnetic_order": "none"}, "notes_on_the_results": {"notes": ["The plasma frequency is 4.07 eV in the ab plane and 2.21 along c, with a root mean square of 3.56. On their own k-mesh, these sums have 0.62 states per eV and atom at the Fermi level.", "The resistivity times λ is 16.6 × 10⁻¹⁶ Ω m² in the ab plane and 48.4 along c, with a harmonic mean of 21.2."]}, "run_times": {"this_property": ["r²SCAN single point with band energies, 2 runs (6 atoms, 256 k-points): 12 s (bands at 56 k-points) and 12 s (bands at 126 k-points) on 4 vCPUs (AMD EPYC).", "r²SCAN single point with band energies, 3 runs (6 atoms, 256 k-points): from 8 s (bands at 300 k-points) to 11 s (bands at 320 k-points) on 16 vCPUs (AMD EPYC), summing to 28 s.", "BoltzTraP2, band interpolation and Boltzmann transport, 3 runs (6 atoms, 7 bands): from 8 s (56 irreducible k-points) to 8 s (300 irreducible k-points) on 4 vCPUs (AMD EPYC), summing to 24 s.", "Together these used 11 vCPU-minutes."]}}